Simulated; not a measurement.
{"formula": "K3UI2Cl6", "space_group": "C2/m", "property": "relaxed structure and formation energy", "method": {"name": "r²SCAN+U (U = 1 eV on uranium)", "program": "dft", "known_error": "On oxides and halides of Ce and uranium in our tests, it missed measured formation enthalpies by 0.04 eV per atom on average."}, "notes": ["A learned potential took the relaxation's first steps, and DFT finished it. No distortion of lower symmetry was looked for, except any that an order of spins or orbitals brings, so the crystal may be unstable against one.", "The values with spin–orbit coupling rest on a further run, with no atom moved and the spins started along c. All the others leave it out.", "The hull is built from a list of measured and predicted phases of these elements, in the same method. Most of those were relaxed by a learned potential and then loosely by DFT, which in a few left the potential's cell as it was.", "The energies of the metals with a U, and of O₂, F₂ and Cl₂, each have a shift that is fitted to measured formation enthalpies.", "A label such as K1 counts that element's sites, in the structure's order.", "The formation energy is relative to bcc K, uranium's fitted energy, solid I₂ and Cl₂'s fitted energy.", "Our list of phases has no other structure of this formula, so none was compared.", "The moments on uranium are the spins alone, without the orbital moment, which opposes the spin and is usually as large or larger. The real moments on uranium, and their order, may be quite different, or they may vanish.", "Uranium has no stable isotope, so this crystal is radioactive.", "Its two gaps alone don't show whether spin–orbit coupling has inverted the bands.", "The formation energy isn't corrected for spin–orbit coupling.", "In our tests on UO₂, CeO₂ and CeF₃, the gap in r²SCAN+U was about 1 to 3 eV too narrow (against the measured gaps in Chen and Kaltsoyannis, J. Phys. Chem. C 126, 11426, 2022; Lukens et al., Chemical Science, 2023; and Itoh et al., Journal of Luminescence, 2009).", "With spin–orbit coupling a gap in r²SCAN+U is usually too narrow, unless the bands are inverted, so it needn't be nearer the real one than the gap without.", "r²SCAN+U can choose the wrong magnetic order, or give one to a crystal that really has none."], "caution": "Some of these results are doubtful; see the notes after them.", "values": {"formation_energy_eV_per_atom": -1.858, "energy_above_hull_meV_per_atom": 88, "band_gap_eV": 0.89, "gap_is_direct": true, "least_direct_gap_eV": 0.89, "density_g_per_cm3": 3.04, "volume_Å3_per_atom": 37.37, "magnetic_order": "ferromagnetic", "kind_of_order_is_decided_in_this_method": false, "net_moment_μB_per_formula_unit": 1.0, "band_gap_with_spin_orbit_eV": 0.55, "dimensions_of_bonding": 3, "is_polar": false, "nearest_neighbours_Å": {"U–Cl": 2.53, "K–Cl": 3.26, "K–I": 3.37}, "neighbours": {"K1": "4 Cl at 3.26 Å and 2 I at 3.37 Å", "K2": "4 I (2 at 3.44 and 2 at 4.19 Å) and 4 Cl (2 at 3.45 and 2 at 3.47 Å) [KI₄Cl₄ hexagonal bipyramid]", "U": "6 Cl (2 at 2.53 and 4 at 2.55 Å) [UCl₆ octahedron, angles 87 to 93°]", "I": "5 K (1 at 3.37, 2 at 3.44 and 2 at 4.19 Å)", "Cl1": "1 U at 2.53 Å and 2 K at 3.45 Å", "Cl2": "1 U at 2.55 Å and 2 K at 3.26 and 3.47 Å"}, "lowest_mixture_of_other_formulas": [{"formula": "K2UCl6", "space_group": "P2_1/c", "share_of_atoms": 0.75, "formation_energy_eV_per_atom": -2.212, "structure_is_from": "Alexandria"}, {"formula": "KI3", "space_group": "Pnma", "share_of_atoms": 0.167, "formation_energy_eV_per_atom": -0.872, "structure_is_by_analogy": true}, {"formula": "KI", "space_group": "Fm-3m", "share_of_atoms": 0.083, "formation_energy_eV_per_atom": -1.71, "structure_is_from": "the Materials Project"}], "energy_above_that_mixture_meV_per_atom": 88}, "structure": {"cell": {"a": 17.1, "b": 9.001, "c": 5.827, "beta": 90.48}, "sites": [["K", "2a", 0, 0, 0], ["K", "4f", 0.25, 0.25, 0.5], ["U", "2d", 0, 0.5, 0.5], ["I", "4i", 0.195, 0, 0.915], ["Cl", "4i", 0.3776, 0, 0.2545], ["Cl", "8j", 0.0646, 0.2965, 0.2627]], "relaxed_in": "r²SCAN+U (U = 1 eV on uranium)", "before_relaxation": {"source": "a calculated one from the Alexandria database", "space_group": "C2/m", "cell": {"a": 17.28, "b": 9.17, "c": 5.955, "beta": 90.2}, "sites": [["K", "2a", 0, 0, 0], ["K", "4f", 0.25, 0.25, 0.5], ["U", "2d", 0, 0.5, 0.5], ["I", "4i", 0.1936, 0, 0.9034], ["Cl", "4i", 0.3788, 0, 0.2606], ["Cl", "8j", 0.0631, 0.3002, 0.266]]}}, "notes_on_the_results": {"notes": ["The lowest orders that were compared lie within 1 meV per magnetic atom of each other, so in this method the crystal would order only below about 10 K, if at all, unless other pairs of spins couple more strongly.", "The magnetic order is undecided, since the lowest states are too close to rank with confidence.", "Occupations of the f shells' natural orbitals, out of 1 for each spin, with U = 1 eV on uranium: U, majority 1.00, 0.31, 0.26, 0.24, 0.07 × 3 and minority 0.18, 0.15 × 2, 0.07 × 2, 0.06, 0.00. These 5f orbitals are found without spin–orbit coupling, which would mix them, so the real states are combinations of them.", "The electrons with a U may settle in several states, and this is the lowest that a search found in this cell.", "The band gap is direct, at the zone-boundary point k = (1, 0, 0). Both edges of the gap belong to the majority spin. The valence bands are as high at Γ, to within 0.01 eV. Here k is in the reciprocal axes of the conventional cell."]}, "run_times": {"relaxation_and_ground_state": ["The learned potential PET-OMat, first guess at the structure, which DFT may not use (12 atoms): 7 s on 4 vCPUs (AMD EPYC).", "r²SCAN+U single point, 7 runs (12 atoms): from 27 s (12 k-points, spin-polarised, light settings) to 1.7 min (48 k-points, spin-polarised, light settings) on 4 vCPUs (Intel Xeon), summing to 6.9 min.", "r²SCAN+U single point, 8 runs (spin-polarised): from 18 s (12 atoms, 50 k-points, light settings) to 62 s (24 atoms, 24 k-points, light settings) on 16 vCPUs, summing to 4.5 min.", "r²SCAN+U search for the lowest filling of the orbitals, 2 runs (12 atoms, 9 k-points, spin-polarised, light settings): 16 s to 1.7 min each on 4 vCPUs (Intel Xeon).", "r²SCAN+U relaxation, 5 runs (spin-polarised): from 43 s (12 atoms, 48 k-points, 2 steps) to 3.1 min (24 atoms, 49 k-points, 2 steps) on 16 vCPUs (Intel Xeon), summing to 8.8 min.", "r²SCAN+U single point with band energies, 3 runs (12 atoms, spin-polarised): from 25 s (24 k-points, bands at 13 k-points) to 76 s (98 k-points, bands at 95 k-points) on 16 vCPUs (Intel Xeon), summing to 2.3 min.", "r²SCAN+U+SOC single point with band energies, 2 runs (12 atoms, 24 k-points): 2.2 min (bands at 13 k-points) and 16 min (with a search for the band edges over many further k-points) on 16 vCPUs (Intel Xeon).", "Together these used 9.5 vCPU-hours."]}}